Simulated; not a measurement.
{"material": "amorphous SiO₂/largely crystalline HfO₂ with an oxide layer of Pr, at 3.6×10¹⁴ cations/cm²", "family": "thinner and thicker dipole layers between amorphous silica and largely crystalline hafnia", "design": {"dopant": "Pr", "codopant": null, "share": 50, "cations": 4}, "added_cations_1e14_per_cm2": {"Pr": 3.63}, "method": "Learned potentials made this structure. NEP89 quenched the two films, and PET-MAD relaxed them, and then, with every mass set to 25 u, melted the middle of the stack at 5000 K, held it at 3200 K for 4.5 ps, cooled it to 1400 K in 9 ps and then to 100 K, and relaxed it. r²SCAN in our DFT code at 500 eV (PAW, Γ point, dipole correction) then relaxed it for up to 12 steps, towards 0.12 eV/Å. Atoms tagged 0 stayed where the potentials put them, and those tagged 2 moved as one body. The undoped stacks' and crystalline oxides' values were calculated beforehand in our DFT code, with the same PAW files. A threshold shift is the vacuum step of a blank, which is the same stack with a layer of HfO₂, less this stack's. The learned potential is poor for open 4f shells, so it melted La in place of Pr, and only the DFT relaxation tells the two apart. There Pr is trivalent, with its 4f electrons held in the core, so their levels are left out of the gap. The blank's layer has as many cations as this one. What HSE06 adds to the blank is taken from a blank with eight. No cell was tested for whether bonds still join the silica to the hafnia.", "check_against_measurements": "At this dose the method failed its check. With La, Al and Y, mean shifts from the blank were 0.165 V off, where predicting no shift gives 0.166, though the three came out in the measured order. From the stack with no layer, which wasn't the check's zero, they were 0.05 V off. The measured values were interpolated or scaled from other doses, and the other elements and quantities are unchecked at this one. No measured shift was compared for Pr.", "limits": "There is no silicon channel, gate metal or fixed charge, and the layer was put at the interface by hand. The potentials have no explicit long-range electrostatics. PET-MAD's energies favour large dipoles more than r²SCAN's do, so it probably exaggerates differences between layers. The slab's free faces can set its gap. The melt's height is fixed by an assumed volume for each oxide, which the added thickness mostly repeats.", "note": "This is one small glass. Its step scatters from glass to glass by 0.6 to 1.2 V, depending on the layer, so only the mean of many is a prediction. A state's shares are as our DFT code divides it among the atoms, and another division would give other shares.", "caution": "Some of these results are doubtful; see the notes after them.", "zero_of_the_shifts": "The blank only adds HfO₂ to HfO₂, which should shift nothing, yet its vacuum step lies 0.21 ± 0.05 V from that of the stack with no layer, for an unknown cause. So the zero of these shifts is unsure by about that much, and those from the blank were mostly more negative than the measured ones.", "threshold_shift_of_all_cells_V": {"mean": -0.309, "standard_error": 0.072, "cells": 127, "mean_from_the_stack_with_no_layer": -0.095}, "r2SCAN": {"vacuum_step_hafnia_less_silica_eV": -1.885, "slab_gap_eV": 4.487, "highest_filled_state_shares": {"Si": 0.01, "O": 0.94, "Hf": 0.03, "Pr": 0.02}, "lowest_empty_state_shares": {"Si": 0.0, "O": 0.4, "Hf": 0.6, "Pr": 0.0}, "threshold_shift_V": -0.331, "largest_force_left_eV_per_angstrom": 0.071, "dopants": {"Pr": {"effective_coordination_number": 5.38, "oxygen_bond_angstrom": 2.406, "share_of_its_oxygens_on_Si": 0.59, "share_of_its_oxygens_on_Hf": 0.53}}, "Si_O_Si_bridges": 40, "oxygens_on_one_Si": 16, "O_O_bonds": 0}, "structure_from_the_learned_potentials": {"cell_angstrom": [10.5, 10.5, 28.0], "elements": "Si O Si Si Si O O Si O O Si O O O O O Si O Si O O O O Si O Si Si O O O O Si O O O Si Si Si O O O Si Si Si Si O Si O O O O O O Si O O Si O O O O O O O O O Si O O Si O O Hf Hf O O O O Hf O Hf O O O O O O O Hf O O O O Hf Hf O O O Hf Hf O O Hf Hf O O O Hf O O O O O O O Hf Hf O Hf O O O O O O O O Hf O Hf O Hf Hf O O Hf O Hf O Hf O Hf Hf O O Pr O O Pr O Pr Pr O O", "tags": "0001010000011000011101010110001101000011101101101010110000110100111010112122212111221112112122221221222122112211222122111122111212112112212211111111111111", "positions_angstrom": [[4.517, 4.554, 6.151], [3.075, 4.313, 6.845], [4.161, 9.939, 6.169], [2.899, 7.241, 15.197], [8.043, 7.101, 6.234], [4.385, 0.66, 10.17], [4.951, 3.144, 5.495], [3.866, 0.668, 8.649], [1.1, 3.578, 8.512], [8.564, 9.489, 8.6], [5.426, 1.963, 6.512], [8.403, 10.122, 11.097], [10.45, 0.996, 12.088], [9.339, 2.092, 8.24], [1.422, 2.11, 6.404], [8.844, 5.83, 5.638], [1.598, 0.598, 6.985], [1.677, 6.849, 14.157], [4.068, 1.154, 11.673], [7.325, 7.863, 10.554], [9.036, 8.365, 6.296], [5.529, 10.491, 16.809], [6.899, 2.22, 7.078], [9.693, 5.035, 14.572], [2.257, 0.732, 8.463], [6.616, 6.447, 10.978], [8.525, 8.852, 10.095], [7.51, 6.721, 7.732], [4.508, 1.939, 7.866], [8.569, 0.456, 6.343], [10.447, 5.139, 13.045], [0.441, 8.104, 11.507], [5.689, 4.797, 7.258], [2.512, 4.605, 12.934], [2.621, 10.382, 5.949], [6.006, 6.187, 8.031], [9.541, 4.578, 6.353], [8.461, 1.982, 6.858], [10.137, 8.397, 12.853], [5.778, 6.038, 9.627], [9.925, 8.038, 10.25], [9.264, 9.726, 7.133], [5.285, 1.234, 15.81], [1.502, 5.829, 12.886], [1.624, 3.633, 6.959], [1.835, 10.427, 13.685], [1.364, 0.238, 12.094], [5.227, 0.574, 5.697], [7.736, 5.271, 11.237], [0.638, 4.596, 6.094], [1.353, 6.749, 11.56], [5.017, 7.252, 7.31], [1.452, 9.388, 11.239], [3.434, 10.12, 14.033], [9.304, 4.631, 7.987], [4.519, 5.859, 5.16], [5.155, 7.275, 5.683], [0.322, 10.137, 7.177], [0.361, 4.442, 15.524], [3.556, 8.692, 14.708], [6.736, 7.377, 5.299], [5.801, 6.419, 12.374], [4.384, 8.617, 5.262], [4.37, 9.854, 7.808], [4.117, 6.233, 15.028], [9.99, 3.579, 10.445], [8.822, 0.706, 12.187], [8.979, 3.137, 5.837], [3.856, 0.861, 15.038], [10.008, 3.449, 8.872], [4.736, 2.459, 12.259], [6.509, 4.662, 15.586], [3.637, 2.894, 21.319], [1.814, 6.87, 18.523], [8.88, 1.483, 20.834], [3.639, 1.522, 22.794], [1.89, 4.012, 21.017], [3.665, 2.611, 19.177], [0.138, 2.897, 21.315], [7.047, 2.682, 19.095], [5.243, 1.056, 18.791], [3.497, 0.081, 18.712], [5.385, 1.483, 20.833], [3.635, 6.782, 22.765], [10.481, 1.599, 15.187], [0.256, 7.942, 19.214], [7.111, 0.119, 18.884], [1.892, 9.269, 21.005], [5.5, 6.748, 18.659], [1.824, 2.42, 17.178], [7.137, 4.342, 22.838], [5.208, 2.349, 17.084], [3.634, 4.34, 22.84], [0.14, 8.152, 21.286], [5.385, 5.49, 22.403], [8.886, 4.009, 21.023], [2.421, 1.401, 11.711], [3.643, 9.578, 22.824], [8.89, 0.227, 22.411], [8.548, 1.778, 15.167], [5.385, 4.01, 21.027], [0.139, 4.342, 22.832], [7.14, 8.148, 21.29], [3.537, 3.689, 17.394], [0.136, 6.782, 22.757], [5.383, 6.737, 20.811], [6.423, 1.816, 14.881], [8.96, 6.997, 18.707], [5.394, 9.266, 21.008], [1.889, 6.742, 20.807], [0.046, 0.282, 18.556], [7.458, 5.62, 18.334], [7.134, 1.524, 22.795], [0.141, 9.58, 22.824], [0.139, 1.523, 22.785], [8.803, 1.329, 18.61], [3.641, 8.149, 21.287], [7.134, 6.782, 22.766], [8.876, 3.931, 11.961], [2.141, 7.451, 16.621], [8.791, 3.058, 17.085], [5.798, 7.708, 16.976], [8.881, 6.738, 20.808], [7.144, 9.579, 22.829], [7.108, 8.009, 19.176], [5.024, 4.899, 18.029], [4.27, 10.331, 12.667], [1.889, 5.49, 22.396], [3.55, 3.56, 15.409], [7.134, 2.896, 21.32], [0.055, 2.756, 19.185], [7.148, 9.251, 17.246], [8.887, 5.49, 22.398], [8.752, 3.743, 14.105], [8.938, 8.272, 17.231], [5.392, 0.228, 22.412], [1.893, 1.486, 20.832], [6.864, 4.012, 17.407], [8.89, 9.267, 21.006], [1.893, 0.228, 22.409], [2.118, 4.921, 18.026], [1.805, 1.122, 18.793], [0.268, 3.87, 17.515], [3.651, 7.528, 19.093], [8.95, 6.387, 14.913], [9.704, 8.875, 15.006], [10.302, 5.665, 18.126], [8.583, 0.31, 13.732], [1.768, 2.587, 14.407], [8.1, 2.132, 11.943], [6.441, 6.966, 14.767], [4.87, 4.289, 13.613], [7.432, 8.89, 15.217], [8.386, 0.487, 16.707]]}, "structure_after_r2SCAN": {"cell_angstrom": [10.5, 10.5, 28.0], "elements": "Si O Si Si Si O O Si O O Si O O O O O Si O Si O O O O Si O Si Si O O O O Si O O O Si Si Si O O O Si Si Si Si O Si O O O O O O Si O O Si O O O O O O O O O Si O O Si O O Hf Hf O O O O Hf O Hf O O O O O O O Hf O O O O Hf Hf O O O Hf Hf O O Hf Hf O O O Hf O O O O O O O Hf Hf O Hf O O O O O O O O Hf O Hf O Hf Hf O O Hf O Hf O Hf O Hf Hf O O Pr O O Pr O Pr Pr O O", "tags": "0001010000011000011101010110001101000011101101101010110000110100111010112122212111221112112122221221222122112211222122111122111212112112212211111111111111", "positions_angstrom": [[4.517, 4.554, 6.151], [3.075, 4.313, 6.845], [4.161, 9.939, 6.169], [2.743, 7.388, 15.14], [8.043, 7.101, 6.234], [4.352, 0.703, 10.177], [4.951, 3.144, 5.495], [3.866, 0.668, 8.649], [1.1, 3.578, 8.512], [8.564, 9.489, 8.6], [5.426, 1.963, 6.512], [8.316, 10.17, 11.074], [10.333, 1.099, 12.015], [9.339, 2.092, 8.24], [1.422, 2.11, 6.404], [8.844, 5.83, 5.638], [1.598, 0.598, 6.985], [1.539, 6.939, 14.117], [3.97, 1.267, 11.64], [7.253, 7.912, 10.55], [9.036, 8.365, 6.296], [5.333, 10.691, 16.722], [6.899, 2.22, 7.078], [9.527, 5.207, 14.463], [2.257, 0.732, 8.463], [6.54, 6.499, 10.957], [8.471, 8.883, 10.096], [7.51, 6.721, 7.732], [4.508, 1.939, 7.866], [8.569, 0.456, 6.343], [10.305, 5.287, 12.953], [0.413, 8.208, 11.478], [5.689, 4.797, 7.258], [2.355, 4.671, 12.911], [2.621, 10.382, 5.949], [6.006, 6.187, 8.031], [9.541, 4.578, 6.353], [8.461, 1.982, 6.858], [10.13, 8.533, 12.822], [5.707, 6.079, 9.616], [9.862, 8.064, 10.262], [9.264, 9.726, 7.133], [5.094, 1.444, 15.74], [1.382, 5.929, 12.841], [1.624, 3.633, 6.959], [1.684, 10.608, 13.633], [1.254, 0.36, 12.021], [5.227, 0.574, 5.697], [7.658, 5.322, 11.161], [0.638, 4.596, 6.094], [1.35, 6.865, 11.524], [5.017, 7.252, 7.31], [1.391, 9.509, 11.174], [3.27, 10.284, 14.001], [9.304, 4.631, 7.987], [4.519, 5.859, 5.16], [5.155, 7.275, 5.683], [0.322, 10.137, 7.177], [0.189, 4.62, 15.425], [3.366, 8.857, 14.676], [6.736, 7.377, 5.299], [5.741, 6.464, 12.369], [4.384, 8.617, 5.262], [4.37, 9.854, 7.808], [3.976, 6.398, 14.962], [9.969, 3.598, 10.445], [8.712, 0.789, 12.136], [8.979, 3.137, 5.837], [3.654, 1.054, 14.986], [10.008, 3.449, 8.872], [4.62, 2.583, 12.207], [6.345, 4.836, 15.491], [3.417, 3.089, 21.232], [1.6, 7.051, 18.446], [8.66, 1.678, 20.747], [3.419, 1.717, 22.706], [1.67, 4.207, 20.93], [3.454, 2.809, 19.096], [-0.082, 3.092, 21.228], [6.837, 2.883, 19.021], [5.041, 1.247, 18.713], [3.286, 0.292, 18.618], [5.166, 1.678, 20.746], [3.415, 6.976, 22.677], [10.282, 1.821, 15.121], [0.041, 8.126, 19.132], [6.906, 0.319, 18.804], [1.672, 9.464, 20.918], [5.287, 6.944, 18.567], [1.627, 2.62, 17.075], [6.918, 4.537, 22.751], [5.025, 2.546, 17.016], [3.414, 4.534, 22.752], [-0.079, 8.347, 21.198], [5.166, 5.685, 22.316], [8.666, 4.204, 20.936], [2.321, 1.518, 11.64], [3.423, 9.773, 22.736], [8.67, 0.422, 22.324], [8.371, 1.95, 15.083], [5.165, 4.205, 20.94], [-0.08, 4.537, 22.745], [6.92, 8.343, 21.202], [3.337, 3.89, 17.326], [-0.083, 6.977, 22.67], [5.163, 6.932, 20.724], [6.222, 2.022, 14.793], [8.752, 7.182, 18.617], [5.175, 9.461, 20.921], [1.67, 6.936, 20.72], [-0.159, 0.492, 18.477], [7.246, 5.822, 18.233], [6.915, 1.719, 22.708], [-0.078, 9.774, 22.736], [-0.08, 1.718, 22.697], [8.592, 1.526, 18.52], [3.422, 8.344, 21.2], [6.915, 6.977, 22.679], [8.782, 3.993, 11.895], [1.969, 7.616, 16.553], [8.584, 3.243, 17.001], [5.579, 7.9, 16.89], [8.662, 6.933, 20.721], [6.924, 9.774, 22.742], [6.893, 8.208, 19.088], [4.822, 5.098, 17.935], [4.145, 10.462, 12.662], [1.669, 5.685, 22.309], [3.41, 3.714, 15.355], [6.915, 3.091, 21.233], [-0.149, 2.962, 19.098], [6.942, 9.437, 17.151], [8.667, 5.685, 22.311], [8.578, 3.917, 14.021], [8.728, 8.451, 17.145], [5.173, 0.423, 22.325], [1.673, 1.68, 20.745], [6.668, 4.205, 17.323], [8.67, 9.462, 20.919], [1.673, 0.423, 22.322], [1.905, 5.107, 17.961], [1.597, 1.336, 18.698], [0.068, 4.059, 17.411], [3.435, 7.717, 19.018], [8.771, 6.56, 14.801], [9.48, 9.023, 14.927], [10.087, 5.862, 17.998], [8.466, 0.425, 13.69], [1.65, 2.719, 14.333], [7.977, 2.208, 11.886], [6.264, 7.114, 14.713], [4.744, 4.406, 13.57], [7.215, 9.087, 15.138], [8.187, 0.68, 16.628]]}, "notes_on_the_results": {"known_limit": "Where our DFT code holds a lanthanide's 4f shell in the core, it uses pslibrary's PAW files with an added f projector. That projector was set by agreement with VASP, so a repeat in VASP isn't wholly independent. "}, "run_times": ["melt and quench of 2 cells with the learned potential PET-MAD, 64 runs (154 atoms): 2,975 to 7,373 s each on 4 vCPUs (AMD EPYC, Intel Xeon).", "r²SCAN relaxation in our DFT code, 128 runs (154 atoms): 126 to 710 s each on 16 vCPUs (AMD EPYC, Intel Xeon).", "HSE06 single point in our DFT code, 4 runs (154 atoms): 412 to 942 s each on 16 vCPUs (AMD EPYC, Intel Xeon)."]}